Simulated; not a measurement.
{"formula": "Fe2CoRh", "space_group": "P4/mmm", "property": "plasma frequency and Fermi velocity", "method": {"name": "r²SCAN", "program": "The DFT code and BoltzTraP2 26.3.1", "known_error": "In our tests on 28 metals, its plasma frequencies missed the measured ones by 13% in the median and were mostly too high, most of all in the magnets Fe and FeSn, at 1.7 and 2.6 times the measured."}, "notes": ["BoltzTraP2 interpolated the bands from 354 irreducible k-points. The sums over the Fermi surface are at 300 K, without spin–orbit coupling. The plasma frequency is Drude's, unscreened. All electrons are taken to have one mean free path λ, which isn't calculated. Correlations that make electrons heavier are left out.", "These are the figures of the magnetic order that is given, and can change much with that order.", "The remaining notes are on the crystal's structure and ground state.", "r²SCAN puts the magnetic metals Cr, Fe and Co too low in energy beside many of their compounds, so one that has been made can seem unstable, most of all where that element is among its competing phases.", "r²SCAN can give a metal moments that are too large, or that the real one lacks, and can choose the wrong order."], "caution": "The crystal's structure or ground state is in some doubt; see the notes after the results.", "structure": {"cell": {"a": 2.911, "c": 5.866}, "sites": [["Fe", "2g", 0, 0, 0.235], ["Co", "1c", 0.5, 0.5, 0], ["Rh", "1d", 0.5, 0.5, 0.5]], "relaxed_in": "r²SCAN", "starting_structure": "a calculated one from the Alexandria database"}, "values": {"plasma_frequency_eV": 5.81, "rms_fermi_velocity_1e5_m_per_s": 4.92, "resistivity_times_mean_free_path_1e-16_ohm_m2": 9.83, "lowest_plasma_frequency_eV": 5.6, "highest_plasma_frequency_eV": 6.19, "resistivity_times_mean_free_path_along_best_axis_1e-16_ohm_m2": 9.82, "resistivity_times_mean_free_path_along_worst_axis_1e-16_ohm_m2": 9.86, "spin_polarisation_of_current_percent": 63}, "ground_state": {"method": "r²SCAN", "program": "dft", "energy_above_hull_meV_per_atom": 11, "magnetic_order": "ferromagnetic"}, "notes_on_the_results": {"notes": ["The plasma frequency is 5.60 eV in the ab plane and 6.19 along c, with a root mean square of 5.81.", "The resistivity times λ is 9.82 × 10⁻¹⁶ Ω m² in the ab plane and 9.86 along c, with a harmonic mean of 9.83.", "The mean plasma frequency is 5.25 eV for the majority spin and 2.48 eV for the minority spin, which add in squares. In these sums the two spins have 0.13 and 0.53 states per eV and atom, with root-mean-square velocities of 9.98 and 2.35 × 10⁵ m/s. With one relaxation time, the current's spin polarisation is 63%, in favour of the majority spin.", "The remaining notes are on the crystal's structure and ground state.", "The ground state leaves out spin–orbit coupling, which is strong on Rh, and can change or remove the moments, and with them the order and any gap."]}, "run_times": {"this_property": ["r²SCAN single point with band energies (4 atoms, 4,096 k-points, bands at 147 k-points, spin-polarised): 25 s on 4 vCPUs (AMD EPYC).", "r²SCAN single point with band energies, 2 runs (4 atoms, 4,096 k-points, spin-polarised): 12 s (bands at 354 k-points) and 15 s (bands at 320 k-points) on 16 vCPUs (AMD EPYC).", "BoltzTraP2, band interpolation and Boltzmann transport, 2 runs (4 atoms): 18 s (10 bands, 147 irreducible k-points) and 30 s (11 bands, 354 irreducible k-points) on 4 vCPUs (AMD EPYC).", "Together these used 12 vCPU-minutes."]}}